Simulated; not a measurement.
{"material": "amorphous SiO₂/largely crystalline HfO₂ with an oxide layer of 50% Ga and 50% Zr", "family": "dipole layers between amorphous silica and largely crystalline hafnia", "design": {"dopant": "Zr", "codopant": "Ga", "share": 50}, "added_cations_1e14_per_cm2": {"Ga": 3.63, "Zr": 3.63}, "method": "Learned potentials made this structure. NEP89 quenched the two films, and PET-MAD relaxed them, and then, with every mass set to 25 u, melted the middle of the stack at 5000 K, held it at 3200 K for 4.5 ps, cooled it to 1400 K in 9 ps and then to 100 K, and relaxed it. r²SCAN at 500 eV (PAW, Γ point, dipole correction) then relaxed it for up to 12 steps, towards 0.12 eV/Å. Atoms tagged 0 stayed where the potentials put them, and those tagged 2 moved as one body. The undoped stacks' and crystalline oxides' values were calculated beforehand in the DFT code, with the same PAW files. A threshold shift is the vacuum step of a blank, which is the same stack with a layer of HfO₂, less this stack's.", "check_against_measurements": "This method missed its check: for six elements, differences between mean shifts were 0.32 V off, where 0.25 was allowed and predicting no change gives 0.44. That supports a large change's direction, and not its size. The other quantities are unchecked. No measured shift was compared for Ga. No measured shift was compared for Zr.", "limits": "There is no silicon channel, gate metal or fixed charge, and the layer was put at the interface by hand. The potentials have no explicit long-range electrostatics. PET-MAD's energies favour large dipoles more than r²SCAN's do, so it probably exaggerates differences between layers. The slab's free faces can set its gap. The melt's height is fixed by an assumed volume for each oxide, which the added thickness mostly repeats.", "note": "This is one small glass. Its step scatters from glass to glass by 0.6 to 1.2 V, depending on the layer, so only the mean of many is a prediction. A state's shares are as the DFT code divides it among the atoms, and another division would give other shares.", "zero_of_the_shifts": "The blank only adds HfO₂ to HfO₂, which should shift nothing, yet its vacuum step lies 0.26 ± 0.05 V from that of the stack with no layer, for an unknown cause. So the zero of these shifts is unsure by about that much, and those from the blank were mostly more negative than the measured ones.", "threshold_shift_of_all_cells_V": {"mean": 0.006, "standard_error": 0.062, "cells": 125, "mean_from_the_stack_with_no_layer": 0.278}, "r2SCAN": {"vacuum_step_hafnia_less_silica_eV": -1.024, "slab_gap_eV": 3.733, "highest_filled_state_shares": {"O": 0.95, "Si": 0.0, "Hf": 0.02, "Ga": 0.01, "Zr": 0.01}, "lowest_empty_state_shares": {"O": 0.46, "Si": 0.0, "Hf": 0.53, "Ga": 0.0, "Zr": 0.0}, "threshold_shift_V": -0.678, "largest_force_left_eV_per_angstrom": 0.113, "dopants": {"Ga": {"effective_coordination_number": 3.97, "oxygen_bond_angstrom": 1.883, "share_of_its_oxygens_on_Si": 0.07, "share_of_its_oxygens_on_Hf": 0.93}, "Zr": {"effective_coordination_number": 5.49, "oxygen_bond_angstrom": 2.086, "share_of_its_oxygens_on_Si": 0.5, "share_of_its_oxygens_on_Hf": 0.6}}, "Si_O_Si_bridges": 41, "oxygens_on_one_Si": 14, "O_O_bonds": 0}, "structure_from_the_learned_potentials": {"cell_angstrom": [10.5, 10.5, 29.0], "elements": "O O O O O Si Si Si Si O Si Si O O O O O O O O Si Si O O Si Si O O O O Si O O Si Si O O Si O O Si Si Si Si O Si O O O O O O Si Si O O O Si O O O O O Si O O O O O Si O O Hf O Hf Hf Hf Hf O O O O O O O O O O O Hf O O O O O O O O O O O O O O Hf Hf Hf O O O O O Hf Hf Hf O O O O O Hf Hf Hf Hf Hf Hf O Hf O Hf Hf O O O O O Hf Hf O O Hf O O O O O O O O Ga Ga O O O Zr Ga O O Zr O Zr O Ga O Zr O", "tags": "0110100111100100111001010110001111000011111110111000011100000000001110012211112111212112212221211212122112122121212112121221222211221111212221121111111111111111111111", "positions_angstrom": [[1.5, 6.109, 8.696], [10.455, 1.405, 12.367], [1.507, 9.494, 11.7], [9.453, 1.032, 5.369], [4.88, 8.319, 13.406], [4.208, 8.184, 6.374], [9.647, 2.476, 6.164], [9.774, 5.576, 11.095], [2.024, 9.772, 10.241], [3.697, 9.573, 10.676], [7.178, 4.329, 9.652], [3.072, 6.487, 8.563], [7.533, 4.379, 8.066], [0.63, 4.682, 11.045], [8.498, 3.562, 5.751], [2.8, 2.696, 7.688], [2.074, 0.895, 9.884], [1.986, 3.111, 12.629], [10.434, 4.916, 18.44], [9.347, 2.106, 7.727], [7.524, 4.675, 6.479], [1.156, 1.987, 13.382], [7.769, 8.031, 7.808], [3.329, 4.405, 10.864], [6.704, 9.218, 7.838], [0.439, 7.317, 8.961], [9.474, 5.988, 12.604], [3.265, 4.152, 5.604], [8.193, 6.123, 6.095], [9.105, 8.671, 5.568], [2.033, 4.537, 11.873], [6.991, 5.215, 13.818], [9.233, 0.649, 9.908], [6.463, 2.108, 11.504], [9.963, 10.041, 5.881], [0.976, 9.902, 5.361], [5.645, 8.907, 6.653], [2.952, 1.328, 8.553], [5.535, 0.754, 11.219], [5.755, 3.15, 12.521], [4.513, 5.558, 10.85], [9.279, 4.331, 17.367], [9.175, 0.718, 11.559], [5.904, 4.036, 13.928], [10.005, 6.936, 10.206], [2.338, 2.895, 6.132], [7.875, 1.551, 12.047], [3.77, 6.749, 9.998], [5.881, 5.211, 10.033], [3.351, 7.867, 7.727], [0.69, 3.065, 6.0], [9.98, 10.101, 7.503], [4.397, 5.188, 6.242], [5.011, 10.326, 9.992], [5.974, 9.237, 9.316], [4.833, 5.981, 12.344], [5.934, 4.643, 6.039], [2.359, 10.478, 5.976], [3.961, 5.355, 7.81], [3.424, 9.337, 5.554], [2.252, 0.192, 7.608], [2.692, 1.472, 5.382], [4.458, 0.77, 8.817], [8.807, 7.499, 6.701], [10.143, 7.243, 7.564], [4.354, 6.725, 5.627], [1.278, 8.706, 9.27], [8.516, 4.764, 10.451], [6.761, 2.802, 10.065], [9.003, 0.622, 8.284], [7.481, 0.161, 7.855], [9.512, 2.755, 17.168], [3.964, 4.979, 23.21], [5.114, 3.228, 23.635], [0.383, 8.681, 18.76], [0.142, 1.265, 16.472], [2.032, 4.971, 19.289], [2.413, 1.486, 19.481], [10.364, 3.238, 23.639], [1.411, 3.214, 20.003], [5.025, 8.04, 18.795], [2.208, 5.744, 12.924], [2.672, 3.236, 23.586], [1.88, 1.443, 17.559], [5.434, 4.979, 21.821], [6.442, 3.222, 20.042], [9.117, 7.719, 19.332], [5.433, 8.481, 21.818], [10.36, 10.237, 23.634], [3.579, 9.832, 12.969], [7.918, 10.235, 23.584], [7.96, 8.485, 21.627], [5.435, 1.482, 21.816], [0.041, 7.869, 16.985], [2.669, 10.232, 23.581], [1.32, 10.188, 19.932], [2.666, 4.799, 17.392], [2.713, 1.488, 21.626], [2.385, 8.482, 13.861], [2.711, 8.486, 21.622], [5.259, 4.984, 17.317], [5.111, 10.231, 23.631], [5.109, 6.729, 23.634], [6.502, 2.99, 14.989], [8.943, 9.076, 16.055], [1.299, 10.238, 22.108], [5.623, 1.456, 19.38], [7.962, 4.984, 21.629], [10.36, 6.734, 23.635], [6.435, 1.714, 17.683], [7.917, 6.738, 23.584], [7.324, 10.373, 15.463], [6.552, 3.232, 22.109], [5.985, 1.312, 15.822], [1.302, 3.238, 22.11], [6.618, 10.231, 19.98], [6.87, 6.492, 19.974], [7.964, 1.487, 21.628], [4.012, 2.138, 16.046], [7.921, 3.235, 23.586], [5.781, 4.9, 19.209], [3.962, 8.48, 23.207], [9.212, 8.484, 23.212], [9.186, 5.808, 19.824], [6.548, 6.731, 22.11], [9.215, 4.984, 23.213], [2.668, 6.736, 23.577], [3.967, 1.481, 23.21], [4.77, 10.098, 16.609], [3.863, 6.756, 17.422], [6.55, 10.233, 22.109], [0.183, 8.486, 21.822], [3.964, 0.112, 19.538], [4.007, 2.69, 19.156], [9.867, 10.196, 17.694], [2.557, 6.772, 15.834], [9.216, 1.487, 23.213], [7.015, 8.446, 19.184], [0.185, 1.49, 21.822], [2.713, 4.981, 21.624], [1.297, 6.735, 22.106], [3.933, 5.754, 19.416], [7.412, 8.579, 17.333], [0.183, 4.985, 21.82], [10.266, 8.022, 14.535], [8.046, 4.821, 18.421], [2.065, 0.634, 13.545], [1.722, 9.951, 16.041], [9.183, 5.163, 15.994], [1.384, 8.127, 15.659], [3.981, 3.923, 16.364], [2.431, 8.079, 18.418], [4.888, 0.215, 14.169], [4.457, 4.589, 14.607], [8.607, 6.166, 14.357], [3.168, 0.485, 16.415], [0.709, 2.387, 14.864], [4.985, 7.233, 15.823], [0.317, 9.598, 13.368], [7.687, 7.874, 14.821], [3.718, 6.629, 13.937], [9.228, 9.721, 12.16], [3.564, 8.827, 19.703], [9.886, 0.069, 14.98], [5.854, 8.901, 15.147], [0.893, 6.583, 20.002]]}, "structure_after_r2SCAN": {"cell_angstrom": [10.5, 10.5, 29.0], "elements": "O O O O O Si Si Si Si O Si Si O O O O O O O O Si Si O O Si Si O O O O Si O O Si Si O O Si O O Si Si Si Si O Si O O O O O O Si Si O O O Si O O O O O Si O O O O O Si O O Hf O Hf Hf Hf Hf O O O O O O O O O O O Hf O O O O O O O O O O O O O O Hf Hf Hf O O O O O Hf Hf Hf O O O O O Hf Hf Hf Hf Hf Hf O Hf O Hf Hf O O O O O Hf Hf O O Hf O O O O O O O O Ga Ga O O O Zr Ga O O Zr O Zr O Ga O Zr O", "tags": "0110100111100100111001010110001111000011111110111000011100000000001110012211112111212112212221211212122112122121212112121221222211221111212221121111111111111111111111", "positions_angstrom": [[1.5, 6.109, 8.696], [10.409, 1.192, 12.394], [1.466, 9.47, 11.67], [9.453, 1.032, 5.369], [4.638, 7.982, 13.303], [4.208, 8.184, 6.374], [9.647, 2.476, 6.164], [9.72, 5.377, 11.048], [1.955, 9.762, 10.202], [3.624, 9.491, 10.582], [7.111, 4.191, 9.619], [3.072, 6.487, 8.563], [7.533, 4.379, 8.066], [0.506, 4.389, 10.904], [8.498, 3.562, 5.751], [2.8, 2.696, 7.688], [2.051, 0.887, 9.871], [1.896, 2.891, 12.604], [10.146, 4.497, 18.337], [9.347, 2.106, 7.727], [7.524, 4.675, 6.479], [1.099, 1.766, 13.408], [7.769, 8.031, 7.808], [3.2, 4.179, 10.733], [6.704, 9.218, 7.838], [0.4, 7.261, 8.982], [9.449, 5.699, 12.584], [3.265, 4.152, 5.604], [8.193, 6.123, 6.095], [9.105, 8.671, 5.568], [1.902, 4.268, 11.747], [6.834, 4.914, 13.764], [9.246, 0.6, 9.896], [6.453, 1.945, 11.432], [9.963, 10.041, 5.881], [0.976, 9.902, 5.361], [5.645, 8.907, 6.653], [2.952, 1.328, 8.553], [5.564, 0.583, 11.172], [5.642, 2.941, 12.4], [4.399, 5.32, 10.803], [8.994, 3.948, 17.251], [9.141, 0.568, 11.54], [5.705, 3.771, 13.836], [9.992, 6.77, 10.212], [2.338, 2.895, 6.132], [7.857, 1.422, 12.029], [3.73, 6.618, 10.036], [5.761, 4.989, 9.979], [3.351, 7.867, 7.727], [0.69, 3.065, 6.0], [9.98, 10.101, 7.503], [4.397, 5.188, 6.242], [4.962, 10.242, 9.948], [5.929, 9.161, 9.277], [4.708, 5.616, 12.327], [5.934, 4.643, 6.039], [2.359, 10.478, 5.976], [3.961, 5.355, 7.81], [3.424, 9.337, 5.554], [2.252, 0.192, 7.608], [2.692, 1.472, 5.382], [4.458, 0.77, 8.817], [8.807, 7.499, 6.701], [10.143, 7.243, 7.564], [4.354, 6.725, 5.627], [1.187, 8.682, 9.27], [8.399, 4.661, 10.451], [6.775, 2.635, 9.991], [9.003, 0.622, 8.284], [7.481, 0.161, 7.855], [9.185, 2.37, 17.056], [3.692, 4.533, 23.069], [4.842, 2.782, 23.494], [0.108, 8.248, 18.644], [-0.127, 0.935, 16.391], [1.751, 4.546, 19.145], [2.182, 1.064, 19.35], [10.092, 2.792, 23.498], [1.161, 2.779, 19.862], [4.744, 7.633, 18.639], [2.033, 5.525, 12.739], [2.4, 2.79, 23.445], [1.634, 1.045, 17.436], [5.162, 4.533, 21.68], [6.198, 2.785, 19.905], [8.822, 7.297, 19.189], [5.161, 8.035, 21.678], [10.088, 9.791, 23.493], [3.401, 9.527, 12.877], [7.646, 9.789, 23.443], [7.688, 8.039, 21.486], [5.163, 1.036, 21.675], [-0.235, 7.462, 16.87], [2.397, 9.786, 23.44], [1.074, 9.756, 19.794], [2.382, 4.394, 17.245], [2.441, 1.042, 21.485], [2.151, 8.206, 13.747], [2.439, 8.04, 21.481], [4.976, 4.583, 17.18], [4.839, 9.785, 23.49], [4.837, 6.283, 23.493], [6.25, 2.687, 14.894], [8.686, 8.78, 15.942], [1.027, 9.792, 21.967], [5.392, 1.019, 19.241], [7.69, 4.538, 21.488], [10.088, 6.288, 23.494], [6.14, 1.28, 17.529], [7.645, 6.292, 23.444], [7.078, 10.031, 15.373], [6.281, 2.786, 21.968], [5.713, 0.976, 15.64], [1.03, 2.792, 21.97], [6.372, 9.79, 19.839], [6.572, 6.052, 19.831], [7.692, 1.041, 21.487], [3.737, 1.768, 15.872], [7.649, 2.789, 23.445], [5.484, 4.443, 19.073], [3.69, 8.034, 23.066], [8.94, 8.038, 23.071], [8.884, 5.395, 19.7], [6.276, 6.285, 21.969], [8.943, 4.538, 23.072], [2.396, 6.29, 23.436], [3.695, 1.035, 23.069], [4.452, 9.72, 16.4], [3.606, 6.358, 17.283], [6.278, 9.787, 21.968], [-0.089, 8.04, 21.681], [3.721, -0.318, 19.407], [3.77, 2.27, 19.034], [9.614, 9.815, 17.582], [2.298, 6.398, 15.691], [8.944, 1.041, 23.072], [6.732, 8.012, 19.034], [-0.087, 1.044, 21.682], [2.441, 4.535, 21.483], [1.026, 6.289, 21.965], [3.649, 5.342, 19.274], [7.135, 8.211, 17.192], [-0.089, 4.539, 21.679], [10.035, 7.78, 14.42], [7.756, 4.427, 18.284], [2.004, 0.413, 13.632], [1.398, 9.573, 15.899], [8.969, 4.803, 15.891], [1.108, 7.74, 15.562], [3.697, 3.545, 16.204], [2.15, 7.663, 18.271], [4.781, -0.109, 13.993], [4.23, 4.277, 14.491], [8.454, 5.853, 14.271], [2.862, 0.124, 16.224], [0.577, 2.132, 14.873], [4.74, 6.87, 15.706], [0.203, 9.396, 13.36], [7.472, 7.531, 14.72], [3.506, 6.318, 13.849], [9.181, 9.541, 12.054], [3.28, 8.41, 19.555], [9.606, -0.178, 14.872], [5.645, 8.542, 15.05], [0.611, 6.17, 19.864]]}, "run_times": ["melt and quench of 2 cells with the learned potential PET-MAD, 64 runs (166 atoms): 2,154 to 4,766 s each on 4 vCPUs (AMD EPYC, Intel Xeon).", "r²SCAN relaxation, 128 runs (166 atoms): 99 to 749 s each on 16 vCPUs (AMD EPYC, Intel Xeon).", "HSE06 single point, 4 runs (166 atoms): 464 to 892 s each on 16 vCPUs (AMD EPYC, Intel Xeon)."]}